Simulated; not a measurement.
{"formula": "La2Ir3AgGe4", "space_group": "P-4m2", "property": "plasma frequency and Fermi velocity", "method": {"name": "r²SCAN", "program": "The DFT code and BoltzTraP2 26.3.1", "known_error": "In our tests on 28 metals, its plasma frequencies missed the measured ones by 13% in the median and were mostly too high, most of all in the magnets Fe and FeSn, at 1.7 and 2.6 times the measured."}, "notes": ["BoltzTraP2 interpolated the bands from 276 irreducible k-points. The sums over the Fermi surface are at 300 K, without spin–orbit coupling. The plasma frequency is Drude's, unscreened. All electrons are taken to have one mean free path λ, which isn't calculated. Correlations that make electrons heavier are left out."], "structure": {"cell": {"a": 4.372, "c": 10.099}, "sites": [["La", "2g", 0, 0.5, 0.2603], ["Ir", "1a", 0, 0, 0], ["Ir", "2g", 0, 0.5, 0.6214], ["Ag", "1b", 0.5, 0.5, 0], ["Ge", "1c", 0.5, 0.5, 0.5], ["Ge", "1d", 0, 0, 0.5], ["Ge", "2g", 0, 0.5, 0.863]], "relaxed_in": "r²SCAN", "starting_structure": "a calculated one from the Alexandria database"}, "values": {"plasma_frequency_eV": 3.89, "rms_fermi_velocity_1e5_m_per_s": 4.92, "resistivity_times_mean_free_path_1e-16_ohm_m2": 16.7, "lowest_plasma_frequency_eV": 1.95, "highest_plasma_frequency_eV": 4.56, "resistivity_times_mean_free_path_along_best_axis_1e-16_ohm_m2": 12.2, "resistivity_times_mean_free_path_along_worst_axis_1e-16_ohm_m2": 63.1}, "ground_state": {"method": "r²SCAN", "program": "dft", "energy_above_hull_meV_per_atom": 61, "magnetic_order": "none"}, "notes_on_the_results": {"notes": ["The plasma frequency is 4.56 eV in the ab plane and 1.95 along c, with a root mean square of 3.89. On their own k-mesh, these sums have 0.46 states per eV and atom at the Fermi level.", "The resistivity times λ is 12.2 × 10⁻¹⁶ Ω m² in the ab plane and 63.1 along c, with a harmonic mean of 16.7."]}, "run_times": {"this_property": ["r²SCAN single point with band energies (10 atoms, 256 k-points, bands at 50 k-points): 26 s on 4 vCPUs (AMD EPYC).", "r²SCAN single point with band energies, 4 runs (10 atoms, 256 k-points): from 18 s (bands at 126 k-points) to 35 s (bands at 320 k-points) on 16 vCPUs (AMD EPYC), summing to 1.7 min.", "BoltzTraP2, band interpolation and Boltzmann transport, 3 runs (10 atoms, 8 bands): from 3 s (50 irreducible k-points) to 4 s (126 irreducible k-points) on 4 vCPUs (AMD EPYC), summing to 10 s.", "Together these used 29 vCPU-minutes."]}}